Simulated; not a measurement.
{"property": "capture of carriers at a defect's level", "host": "rutile TiO₂", "formula": "TiO2", "space_group": "P4_2/mnm", "defect": "Tc on a site of Ti", "symbol": "Tc_Ti", "level": "(0/-1)", "series": ["Capture at the levels of Tc_Ti in rutile TiO₂", "Capture at the (0/-1) level of Tc_Ti in rutile TiO₂, alone and with a neighbouring defect", "Capture at the (0/-1) level of defects on a site of Ti in rutile TiO₂", "Capture at the (0/-1) level of Tc on a cation's site, in several hosts"], "method": "Every value is calculated by DFT, and not measured, in our plane-wave PAW DFT code. Each is under its method's name: the screened hybrid HSE06; DD-r²SCAN, which is r²SCAN with a share of 1/ε∞ = 0.143 of unscreened exact exchange; the middle-range hybrid HISS; or plain r²SCAN, whose gap is too narrow. The cell has 144 sites, on r²SCAN's lattice, with one mean-value k-point and smooth cutoffs centred on 510 eV (HSE06 and HISS) and 540 eV (DD-r²SCAN and r²SCAN). Each charge's start came from a search of many sites, shapes and spins in r²SCAN and HSE06. HSE06 relaxed those starts. To find two states that a downhill path joins, one charge's structure is then given the other charge and relaxed. Each method relaxed both states at those spins, and followed each along the line through the minima, with closed shells kept unpolarised. Lower electronic states were searched for at both minima's structures, and not at the other points. The points take a looser SCF tolerance than the default, which moved a test's energy by under 0.2 meV. Where the carrier leaves its orbital on the defect, the difference of the two curves is extended as a straight line. Levels have Kumagai and Oba's correction (Phys. Rev. B 89, 195205), and count from that method's own band edges. The ions beyond the cell are added, as a second vibration that a point charge displaces, to the relaxation energies, Huang–Rhys factors, light, barriers and cross-sections. Cross-sections follow Alkauskas, Yan and Van de Walle (Phys. Rev. B 90, 075202), on each method's anharmonic curves. All take HSE06's electron–phonon coupling with the bands within 26 meV of the edge, uncorrected for the cell's charge, and a point charge's Sommerfeld factor at HSE06's harmonic mean mass. That analysis is by our own code. There is no spin–orbit coupling, dispersion term, vibrational entropy or narrowing of the gap by vibrations.", "lab_check": {"result": "This kind missed most of the marks that were set before it was compared with measurements. Only its levels passed. The figures are HSE06's, mostly for Si, Ge and GaN, and no gate oxide or silicon nitride was checked.", "levels": "Passed in HSE06 and DD-r²SCAN, and missed in the other two. 55 of 57 were found, and missed by 0.13 eV on average (10% of the gap), and by up to 0.67. DD-r²SCAN's missed by 0.13, HISS's by 0.18 and r²SCAN's by 0.28. Differences within a host missed by 0.14 eV, which is 90% of their mean size, though those over 0.2 eV had the right sign in 93% of pairs. The only three in oxides (Ga₂O₃ and ZnO) were all about 0.4 eV too shallow (34 to 71% of their depth). HSE06's gaps of GaN and AlN are 8% too narrow, and the other hybrids' 5 to 16% too wide. Oxides' gaps may be further off.", "relaxation_energies": "Missed. 20 were too large by 0.17 eV on average (53% of the measured mean), as an offset and not a factor, and the other hybrids' were larger still. In GaN about 0.07 eV of that comes from how the measured ones are defined. Changes within a host were good to 28%, and those over 0.1 eV had the right sign in 96% of pairs. Ten phonon energies were 37% too low, largely as they leave out the ions beyond the cell.", "light": "Missed. All 16 energies were too low, by 0.45 eV on average (17%; DD-r²SCAN's missed by 12% and HISS's by 11%) and by up to 1.3 in ZnO, though changes over 0.2 eV within a host all had the right sign. Ten widths in GaN were within 11% on average, but their order was unreliable.", "cross_sections": "Missed badly. 30 of 44 got a value. The 16 that release under three times their relaxation energy were off by a median factor of 10, and by up to 10⁵. The other 14 were off by a median factor of about 6,000, and by up to 10¹⁰ or more, nearly all too low, as were all 7 at attractive centres.", "barriers": "Missed. The cross-sections' own had a value for only 11, which missed by 0.02 eV on average, or as much as their size. Of the 16 classical barriers on the curves, 8 were under 0.1 eV, and the rest were 0.12 to 2.3 eV. So a high barrier or a small cross-section here doesn't show that the real capture is slow."}, "known_error": "A random sample, of 69 levels of 25 defects, was repeated in HSE06 in a cell about twice as large, at one k-point. In gaps over 2 eV the levels moved by 0.3% of the gap on average, the relaxation energies by 1.5% of their mean and the barriers by 5% of theirs. In narrower gaps those were 1.3%, 7% and 27%, the last mostly in a few cases. Cross-sections typically moved under twofold, but at worst by over 10⁵ (in Ge). By the later, fuller set of those repeats, about one in nine distances between the minima, and one in seven Huang–Rhys factors, moved by 10% or more. Searching 26 crossings in all coordinates changed their barriers by about 20% of their mean, and lowered 5 by over 0.1 eV. In a small cell, VASP's HSE06 repeated 172 sums of the two relaxation energies to 0.3% of their mean in the wider gaps, and to 0.5% in the narrower. In one more it ended in another electronic state, and was 55% higher. A barrier that rests on an extended curve is rough. Searching 47 defects again, with three times the random moves, found a state that was over 0.1 eV lower at 5 of their 154 stable charges (3%), all in oxides.", "definitions": "Q is the mass-weighted distance along the straight line from the higher charge's minimum (x = 0) to the lower's (x = 1). A charge's relaxation energy is its energy at the other's structure above its own minimum. Its phonon energy is from the cell's curvature along Q about that minimum, and its Huang–Rhys factor counts the phonons in its relaxation. A barrier on the curves is the least classical energy at which the two states meet, with the carrier at its band's edge. Tunnelling or a crossing off the line can make a real activation energy far lower, and a repulsive centre's field adds to it. Marcus's is (released − λ)²/4λ, for the mean relaxation energy λ, where the two are within twofold. A capture is inverted if it releases more than the final charge's relaxation energy. Light's energies are vertical ones, between the level and that band's edge. They're given where they lie in the gap and both charges keep the carrier on the defect, and don't show that it glows. A width is at half height, for a Gaussian. It takes one vibration along the line for all those in the cell, and so is narrower than they would give wherever soft and stiff ones both take part. A cross-section is for direct capture by many phonons alone, into one final structure, and is the coefficient over √(3kT/m), with the density-of-states mass. It leaves out capture through excited or hydrogen-like states, other vibrations, Auger capture and light, so a real one can be far larger. The carrier is taken to be in its band, though many oxides trap holes by themselves. A host's atom between the sites, with an empty site beside it, has sometimes just swung aside by about 1 Å, with its bonds whole. A small v is a vacancy.", "notes_with_values_in_HSE06_unless_they_name_another_method": ["This host has a very soft polar vibration, so its values depend more than most on the cell and the lattice.", "In this host HSE06 traps a hole with no defect, about 0.23 eV from its band's edge, and an electron about 0.21 eV from its own. So a defect binds one only by as much as its level is deeper than that.", "Some of these results are doubtful; see the notes after them."], "band_gap_eV": {"HSE06": 3.42, "DD-r²SCAN": 3.47, "HISS": 4.16, "r²SCAN": 2.22}, "level_above_valence_band_eV": {"HSE06": 2.95, "DD-r²SCAN": 3.06, "HISS": 3.53, "r²SCAN": 2.22}, "distance_between_the_minima_u½Å": {"HSE06": 2.31, "DD-r²SCAN": 2.14, "HISS": 1.64, "r²SCAN": 1.98}, "longest_move_of_an_atom_Å": {"HSE06": 0.16, "DD-r²SCAN": 0.15, "HISS": 0.12, "r²SCAN": 0.14}, "part_of_each_relaxation_energy_from_ions_beyond_the_cell_eV": 0.26, "states": [{"charge": 0, "net_spin_μB": 3, "structure_in_HSE06": "One Tc lies on a 6-fold site of Ti, with 6 O at 1.99 to 2.00 Å.", "relaxation_energy_eV": {"HSE06": 0.91, "DD-r²SCAN": 0.88, "HISS": 0.97, "r²SCAN": 0.73}, "phonon_energy_meV": {"HSE06": 33, "DD-r²SCAN": 34, "HISS": 48, "r²SCAN": 32}, "Huang_Rhys_factor": {"HSE06": 23.0, "DD-r²SCAN": 21.0, "HISS": 18.0, "r²SCAN": 17.0}}, {"charge": -1, "net_spin_μB": 2, "structure_in_HSE06": "One Tc lies on a 6-fold site of Ti, with 6 O at 2.00 to 2.05 Å.", "relaxation_is_a_rough_one_from_an_extended_curve_in": "HSE06, DD-r²SCAN and r²SCAN", "relaxation_energy_eV": {"HSE06": 0.82, "DD-r²SCAN": 0.78, "HISS": 0.92, "r²SCAN": 0.62}, "phonon_energy_meV": {"HSE06": 32, "DD-r²SCAN": 32, "HISS": 46, "r²SCAN": 26}, "Huang_Rhys_factor": {"HSE06": 20.0, "DD-r²SCAN": 19.0, "HISS": 17.0, "r²SCAN": 17.0}}], "electron_capture": {"reaction": "Tc_Ti(0) + e⁻ → Tc_Ti(-1)", "centre": "neutral", "energy_released_eV": {"HSE06": 0.47, "DD-r²SCAN": 0.42, "HISS": 0.62, "r²SCAN": 0.0}, "barrier_rests_on_an_extended_curve_in": "HSE06, DD-r²SCAN and r²SCAN", "barrier_on_the_curves_eV": {"HSE06": 0.04, "DD-r²SCAN": 0.05, "HISS": 0.03}, "Marcus's_barrier_eV": {"HSE06": 0.05, "DD-r²SCAN": 0.05, "HISS": 0.03, "r²SCAN": 0.17}, "absorbed_light_that_frees_the_carrier_eV": {"HSE06": 1.38, "DD-r²SCAN": 1.29, "HISS": 1.59, "r²SCAN": 0.73}, "direct_multiphonon_cross_section_at_300_K_cm²": {"HSE06": 6.9e-15, "DD-r²SCAN": 5.3e-15, "HISS": 6.1e-15, "r²SCAN": 4.2e-17}, "its_range_among_the_hybrids_in_decades": 0.1, "in_HSE06": {"coupling_eV_per_u½Å": 0.055, "coupling_taken_at": "Tc_Ti(-1)", "Sommerfeld_factor_at_300_K": 1.0, "coefficient_at_300_K_cm³_per_s": 8.5e-08, "cross_section_cm²": {"150 K": 8.1e-15, "450 K": 6.3e-15}, "its_activation_energy_near_300_K_eV": 0.0}}, "hole_capture": {"reaction": "Tc_Ti(-1) + h⁺ → Tc_Ti(0)", "centre": "attractive", "energy_released_eV": {"HSE06": 2.95, "DD-r²SCAN": 3.06, "HISS": 3.53, "r²SCAN": 2.22}, "Marcus's_barrier_eV": {"HSE06": 1.25, "DD-r²SCAN": 1.5, "HISS": 1.78, "r²SCAN": 0.88}, "emitted_light_eV": {"HSE06": 2.04, "DD-r²SCAN": 2.18, "HISS": 2.56, "r²SCAN": 1.49}, "its_width_at_0_K_eV": {"HSE06": 0.5, "DD-r²SCAN": 0.5, "HISS": 0.57, "r²SCAN": 0.48}, "doubts_on_the_cross_section": "In HSE06 the capture releases over three times its relaxation energy, where one vibration gives far too little, and other routes usually take over. The coupling along the line is very weak, as it is where symmetry forbids it, so other vibrations, or a band just past the edge, may carry the capture. An attractive centre often captures much faster through its hydrogen-like states.", "direct_multiphonon_cross_section_at_300_K_cm²": {"HSE06": "under 1e-24", "DD-r²SCAN": "under 1e-24", "HISS": "under 1e-24", "r²SCAN": "under 1e-24"}, "in_HSE06": {"coupling_eV_per_u½Å": 0.0001, "coupling_taken_at": "Tc_Ti(-1)", "Sommerfeld_factor_at_300_K": 1.3}}, "agreement_between_methods": {"the_level_lies": {"in the gap's upper half": "HSE06, DD-r²SCAN and HISS", "outside the gap": "r²SCAN"}, "the_lower_barrier_on_the_curves_is": {"the electron's": "HSE06, DD-r²SCAN, HISS and r²SCAN"}, "the_electron's_capture_is": {"not inverted": "HSE06, DD-r²SCAN, HISS and r²SCAN"}, "the_hole's_capture_is": {"inverted": "HSE06, DD-r²SCAN, HISS and r²SCAN"}, "range_of_λ_among_the_hybrids_as_percent_of_its_mean": 13}, "atoms_in_HSE06": {"orbital_that_takes_the_carrier": "By Löwdin's projections at x = 0.5 and one k-point, which can make like atoms differ, it has 64% on Tc1 (mostly d), 8% on Ti1 (mostly d) and 8% on Ti2 (mostly d), and 2% on the half of the atoms that is furthest from the defect.", "bonds_and_near_distances_that_change_most_Å_from_0_to_-1": ["O8–Ti1 1.922 → 2.055", "Ti2–O10 1.921 → 2.053", "O9–Ti1 1.943 → 2.063", "Ti2–O7 1.943 → 2.054", "Ti2–O2 1.953 → 1.862", "Ti3–O8 2.011 → 1.920"], "columns": "atom | place at x = 0, in Å from the defect's middle | move to x = 1, in Å | moments at x = 0 and 1, in μB | Bader charges likewise", "nearest_atoms": ["Tc1 | 0.00 0.00 0.00 | 0.00 0.00 0.00 | 2.31 1.64 | 2.25 1.91", "O1 | 0.91 -0.90 -1.52 | 0.04 -0.05 -0.03 | 0.08 0.04 | -1.19 -1.18", "O2 | 0.90 -0.91 1.52 | 0.05 -0.04 0.02 | 0.08 0.03 | -1.19 -1.18", "O3 | -0.91 0.91 1.52 | -0.04 0.05 0.02 | 0.08 0.03 | -1.19 -1.18", "O4 | -0.91 0.91 -1.52 | -0.06 0.04 -0.02 | 0.08 0.04 | -1.19 -1.18", "O5 | -1.42 -1.41 0.00 | -0.01 0.00 0.00 | 0.06 0.06 | -1.19 -1.20", "O6 | 1.41 1.42 0.00 | 0.00 0.01 0.00 | 0.06 0.06 | -1.19 -1.20", "Ti1 | -0.05 -0.03 -2.98 | 0.04 0.03 0.16 | 0.02 -0.03 | 2.46 2.40", "Ti2 | 0.03 0.06 2.98 | -0.03 -0.04 -0.15 | 0.02 -0.02 | 2.46 2.41", "O7 | 0.89 -0.89 4.44 | 0.00 0.00 0.00 | 0.00 0.00 | -1.23 -1.23", "O8 | -0.89 0.90 -4.44 | -0.01 0.01 0.00 | 0.00 0.00 | -1.23 -1.23", "O9 | 0.89 -0.89 -4.44 | 0.01 -0.01 0.00 | 0.00 0.00 | -1.23 -1.23", "O10 | -0.89 0.89 4.44 | -0.01 0.01 0.00 | 0.00 0.00 | -1.22 -1.23", "Ti3 | -2.32 2.31 -4.44 | 0.06 -0.05 0.00 | 0.00 0.00 | 2.46 2.45"]}, "curves_in_HSE06": {"columns": "x | Q in u½Å | the cell's energy in eV above its own minimum, of Tc_Ti(0) | of Tc_Ti(-1). Brackets mark a point that the curve leaves out, as one charge's electrons are changing their state there or before it, and a dash one that wasn't obtained.", "points": ["-1.78 | -4.10 | 2.628 | (2.952)", "-1.35 | -3.11 | 1.425 | (1.806)", "-0.91 | -2.11 | 0.619 | (1.024)", "-0.46 | -1.06 | 0.148 | (0.566)", "0.00 | 0.00 | 0.000 | (0.410)", "0.25 | 0.58 | 0.042 | 0.327", "0.50 | 1.15 | 0.166 | 0.152", "0.75 | 1.73 | 0.371 | 0.039", "1.00 | 2.31 | 0.658 | 0.000", "1.48 | 3.41 | 1.440 | 0.153", "1.94 | 4.47 | 2.501 | 0.616", "2.39 | 5.51 | 3.876 | 1.413", "2.86 | 6.59 | 5.639 | 2.611"]}, "host_crystal": {"primitive_cell_Å": ["0.0000 0.0000 2.9532", "4.5962 0.0000 0.0000", "0.0000 4.5962 0.0000"], "supercell_matrix": [[3, 0, 2], [-3, 2, 0], [-3, 0, 2]], "nearest_image_Å": 12.8, "means_over_directions_in_r²SCAN": {"optical_permittivity": 7.0, "static_permittivity": 562.0, "mean_longitudinal_optical_phonon_meV": 95}, "masses_of_one_band_and_valley_in_HSE06": {"electron": {"density_of_states": 0.89, "harmonic_mean": 0.84}, "hole": {"density_of_states": 2.6, "harmonic_mean": 2.6}}}, "notes_on_the_results": {"notes_with_values_in_HSE06_unless_they_name_another_method": ["At the other charge's structure Tc_Ti(-1) has a lower electronic state than the one whose values are given: by 0.13 eV in HISS (net spin 4 μB).", "In r²SCAN the level lies outside the gap, so one of the two charges would give up its carrier to a band."]}, "run_times": ["HSE06 relaxation and search for lower electronic states in our DFT code, 3 runs (144 atoms): 37 to 59 s each on one H100.", "HSE06 in our DFT code: both charges' relaxations, the points of both curves, and the searches for lower electronic states (144 atoms): 269 s on one H100.", "HSE06 relaxation of the perfect supercell, and band edges in the primitive cell, in our DFT code (144 atoms): 18 s on one H200.", "HSE06 electron–phonon couplings with the band edges in our DFT code (144 atoms): 89 s on one H100.", "DD-r²SCAN in our DFT code: both charges' relaxations, the points of both curves, and the searches for lower electronic states (144 atoms): 253 s on one H100.", "DD-r²SCAN relaxation of the perfect supercell, and band edges in the primitive cell, in our DFT code (144 atoms): 30 s on one H200.", "HISS in our DFT code: both charges' relaxations, the points of both curves, and the searches for lower electronic states (144 atoms): 262 s on one H100.", "HISS relaxation of the perfect supercell, and band edges in the primitive cell, in our DFT code (144 atoms): 29 s on one H100.", "r²SCAN in our DFT code: both charges' relaxations, the points of both curves, and the searches for lower electronic states (144 atoms): 1,223 s on 32 vCPUs (AMD EPYC 9755).", "r²SCAN relaxation of the perfect supercell, and band edges in the primitive cell, in our DFT code (144 atoms): 14 s on 32 vCPUs (AMD EPYC)."]}